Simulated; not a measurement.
{"formula": "CaAu6Zn6", "space_group": "Immm", "property": "electric field gradients and quadrupole couplings", "method": {"name": "r²SCAN", "program": "dft", "known_error": "These runs use's own PAW data, which differ from the ground state's."}, "notes": ["The gradients are for atoms at rest. Vzz is the tensor's principal value of largest size. A coupling is the size of eQVzz/h, for the isotope's tabulated quadrupole moment Q (Stone, IAEA, INDC(NDS)-0833, 2021). A site's number counts its element's sites in the structure's order.", "Spin–orbit coupling is left out, which can move the gradients at and beside Au. In our tests it moved some heavy elements' by next to nothing, and Bi's in Bi₂Se₃ by over half."], "caution": "Some of these results are doubtful; see the notes after them.", "values": {"sites": {"Ca": {"Vzz_1e21_V_per_m2": -0.38, "asymmetry": 0.07, "isotope": "43Ca", "quadrupole_coupling_size_MHz": 0.379, "highest_NQR_line_MHz": 0.081}, "Au1": {"Vzz_1e21_V_per_m2": 8.14, "asymmetry": 0.12, "Vzz_axis": "along b (along its bonds to Au and Ca)", "isotope": "197Au", "quadrupole_coupling_size_MHz": 108, "highest_NQR_line_MHz": 53.9}, "Au2": {"Vzz_1e21_V_per_m2": 6.25, "asymmetry": 0.59, "Vzz_axis": "along a", "isotope": "197Au", "quadrupole_coupling_size_MHz": 82.7, "highest_NQR_line_MHz": 43.6}, "Au3": {"Vzz_1e21_V_per_m2": -14.6, "asymmetry": 0.17, "Vzz_axis": "along b", "isotope": "197Au", "quadrupole_coupling_size_MHz": 193, "highest_NQR_line_MHz": 97.2}, "Zn1": {"Vzz_1e21_V_per_m2": 1.93, "asymmetry": 0.06, "isotope": "67Zn", "quadrupole_coupling_size_MHz": 5.68, "highest_NQR_line_MHz": 1.7}, "Zn2": {"Vzz_1e21_V_per_m2": 2.3, "asymmetry": 0.7, "isotope": "67Zn", "quadrupole_coupling_size_MHz": 6.79, "highest_NQR_line_MHz": 1.89}}}, "structure": {"cell": {"a": 5.191, "b": 8.985, "c": 9.297}, "sites": [["Ca", "2a", 0, 0, 0], ["Au", "4g", 0, 0.3366, 0], ["Au", "4i", 0, 0, 0.3429], ["Au", "4j", 0.5, 0, 0.1801], ["Zn", "4h", 0, 0.2622, 0.5], ["Zn", "8k", 0.25, 0.25, 0.25]], "relaxed_in": "r²SCAN", "starting_structure": "a calculated one from the Alexandria database"}, "ground_state": {"method": "r²SCAN", "program": "dft", "energy_above_hull_meV_per_atom": 0, "magnetic_order": "none"}, "notes_on_the_results": {"notes": ["At Au1, a coarser mesh of k-points changes the gradient by 7%.", "At Au2, a coarser mesh of k-points changes the gradient by 9%.", "At Au3, a coarser mesh of k-points changes the gradient by 6%.", "By Löwdin's projections in the DFT code, Au1's d orbitals hold 9.78 electrons, and dxy + dx²−y² − (dxz + dyz)/2 − dz² is 0.00, with z along the axis of Vzz; Au2's d orbitals hold 9.78 electrons, and dxy + dx²−y² − (dxz + dyz)/2 − dz² is −0.02, with z along the axis of Vzz; Au3's d orbitals hold 9.76 electrons, and dxy + dx²−y² − (dxz + dyz)/2 − dz² is +0.03, with z along the axis of Vzz. These counts move charge from anions to cations, so they compare only between sites with like neighbours, and to about 0.03 electron. A positive imbalance makes Vzz more positive, but uneven p orbitals, which aren't counted, often outweigh it.", "The gradient at Au1, Au2 and Au3 is less sure than the known error says. Those of linear gold(I) were 11 to 38% too small, and those of square-planar gold(III) up to 1.9 mm/s off, most of all where the measured one is near zero.", "At Ca, Zn1 and Zn2, a coarser mesh of k-points may change the gradient by up to a quarter, or by 0.04 × 10²¹ V/m² where it is small.", "The remaining notes are on the crystal's structure and ground state.", "Learned potentials relaxed some other structures of this formula and put them higher, and DFT didn't calculate them, so one may still be lower."]}, "run_times": {"this_property": ["r²SCAN single point with electric field gradients (13 atoms, 864 k-points): 4.7 min on 4 vCPUs (Intel Xeon).", "r²SCAN single point with electric field gradients on a coarser k-mesh as a check (13 atoms, 500 k-points): 71 s on 4 vCPUs (Intel Xeon).", "r²SCAN single point (13 atoms, 500 k-points): 20 s on 16 vCPUs (AMD EPYC).", "Together these used 29 vCPU-minutes."]}}